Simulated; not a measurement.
{"formula": "Tl3Sc2UTe6", "space_group": "C2/m", "property": "Bader charges", "method": {"name": "r²SCAN+rVV10, with Bader's analysis of the density", "program": "our DFT code", "known_error": "In our tests on over 100 crystals, our DFT code's and VASP's mean charges of an element differed by 0.01 e in the median, and by about 0.3 e at most, in perchlorates, where our DFT code's match a calculation with all the electrons."}, "notes": ["A Bader charge is not an oxidation state: in a salt it's usually smaller, and in an alloy it also counts how the atoms share the space.", "Our own script averages the atoms' charges, and gives any maximum of the density on a bond between two like atoms of a non-metal or metalloid to those atoms.", "The values leave out spin–orbit coupling.", "The remaining notes are on the crystal's structure and ground state.", "A partly filled 5f shell has several states in r²SCAN, and a calculation can end in one that is up to 0.1 eV per atom above the lowest, with another gap and another ranking of the magnetic orders.", "The ground state's moments on uranium are the spins alone, without the orbital moments that spin–orbit coupling brings. The real moments on uranium, and their order, may be quite different, or they may vanish.", "With moments on an open 5f shell, the gap in r²SCAN+rVV10 was typically one to two thirds of HSE06's in our tests, both without spin–orbit coupling, which may narrow them.", "With spin–orbit coupling a gap in r²SCAN+rVV10 is usually too narrow, so it needn't be nearer the real one than the gap without.", "r²SCAN+rVV10 can choose the wrong magnetic order, or give one to a crystal that really has none."], "caution": "The crystal's structure or ground state is in some doubt; see the notes after the results.", "values": {"mean_charges_e": {"Tl": 0.49, "Sc": 1.69, "U": 1.69, "Te": -1.09}, "mean_basin_volumes_Å3": {"Tl": 31.6, "Sc": 12.2, "U": 24.0, "Te": 41.5}}, "structure": {"cell": {"a": 7.5, "b": 12.96, "c": 8.446, "beta": 107.2}, "sites": [["Tl", "2a", 0, 0, 0], ["Tl", "4g", 0, 0.3406, 0], ["Sc", "4h", 0, 0.1677, 0.5], ["U", "2d", 0, 0.5, 0.5], ["Te", "4i", 0.2166, 0, 0.7058], ["Te", "8j", 0.2464, 0.3244, 0.7119]], "relaxed_in": "r²SCAN+rVV10", "starting_structure": "a calculated one from the Alexandria database"}, "ground_state": {"method": "r²SCAN+rVV10", "program": "our DFT code", "energy_above_hull_meV_per_atom": 10, "magnetic_order": "antiferromagnetic"}, "notes_on_the_results": {"notes": ["The remaining notes are on the crystal's structure and ground state.", "The ground state's band edges weren't searched for again with spin–orbit coupling, so its gap with that may be too wide."]}, "run_times": {"this_property": ["Our DFT code, r²SCAN+rVV10 single point with Bader charges (24 atoms, 48 k-points, spin-polarised): 19 min on 16 vCPUs (Intel Xeon)."]}}